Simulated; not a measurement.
{"what": "The least recoil energy that knocks SiF off a surface, as in sputtering and in the ion step of plasma atomic layer etching", "surface": "Si(100)-(2×1), with one Cl on each dimer atom, then modified (Cl replaced by F: 8 in the cell, or 6.8 per nm²)", "kick": "It's given to the group SiF, led by its Si, along the outward normal. All its atoms get the same velocity, whereas a real collision usually hits one. Of a recoil of the Si alone, only 60% would be the motion of the group as a whole, so its threshold could be quite different.", "series": "Other records change the material, its ending, the modifier, its coverage, the kicked atoms or the angle.", "method": "Born–Oppenheimer molecular dynamics in plane-wave PAW DFT, with r²SCAN in VASP, a cutoff of 400 eV and no dipole correction. It has a shifted 2×2 mesh, Gaussian smearing of 0.08 eV, whose free energy it follows, and the PAW files F, H and Si.", "search": "The kicked atoms are given one common velocity, and the rest start still, at 0 K. Velocity Verlet moves them on VASP's forces, with no thermostat and a time step that keeps each move under about 0.1 Å. As bonds stretch, the electrons are solved again from spin-polarised starts, and a lower state is taken. A trial near the threshold then goes back to about where that state became the lower. The energy that it still gains is added to the outward motion of the kicked atoms and their ligands. A trial ends once the leading atom has turned back, or has come clear, with whatever it carries, by 2.5 Å more than the covalent radii's sum and at least 4 Å, or by 0.8 Å less once it's over the whole slab and pulled by under 0.2 eV/Å. One that does neither in 1.6 ps or 700 steps, or that nears the slab's next image, counts as not leaving. One that is clear counts as leaving if it has energy to spare. That is its kinetic energy along the normal, less the binding that remains and the numerical drift of the total energy, of which a hot molecule, or one with atoms that weren't kicked, is charged only its rise's share. The binding comes from the slab and the fragment calculated apart, each neutral and as it stands. Kicks are tried until one that takes it off and one that doesn't lie within 6%. That assumes that a stronger kick never does less, which can fail where the atom runs into others or can take them with it. Where that seemed likely, a weaker kick was tried too.", "limits": "This is one site and one direction, and counts only the first flight. What leaves is taken to be neutral, and the electrons stay in their lowest state that was found. Their total spin is free to change, which a real flight may be too quick for, and would then cost more. There are no vibrations, which would spread the threshold, and no spin–orbit coupling, which would lower it for a heavy open-shell atom. It isn't the ion energy at which sputtering begins, since an ion passes on only part of its energy, and that has to be turned outwards.", "check_against_measurements": "Three thresholds in r²SCAN were checked against electron-beam damage. A threshold's largest part is the energy to free an atom, which was checked by 24 elements' cohesive energies, without zero-point or spin–orbit terms. In r²SCAN those are a mean of 0.36 eV (6%) off, and the differences between elements 0.51 eV (25%), of which 94% have the right sign. The three thresholds meet the marks that were set beforehand, but those differences miss theirs, of 20%, so a comparison between elemental solids is rough. Si's own cohesive energy is 4.67 eV, 0.2% over its sublimation enthalpy at 298 K (CODATA, 1989). Its bonds to other elements weren't checked.", "slab": "F₈H₁₆Si₅₆, over 118 Å². The slab was cut from the bulk crystal, with 7 atomic layers and an H-capped back. The lowest 2 layers and their H are held. The modified layer is the lowest, in r²SCAN+rVV10 in our DFT code, of those that learned potentials proposed after 10,885 trial structures. A plasma leaves a layer that is less ordered, and often thicker. Its lattice is r²SCAN+rVV10's, from our DFT code. Its free atoms were relaxed in r²SCAN in VASP, to a largest force of 0.03 eV/Å.", "threshold_in_r²SCAN": {"eV": 8.19, "between_eV": [8.107, 8.553], "found": "where the spare energy vanishes, by interpolation", "the_Si_leaves_just_above_it_as": "SiF", "ratio_to_the_frozen_removal_energy": 1.32}, "the_kicked_atoms": {"about": "In r²SCAN, before the kick. Bonds are judged by distance, up to 1.25 times the covalent radii's sum, but none is counted between a compound's cations, and only one for an H on a non-metal. Bader's charges scatter by about 0.1 e between like atoms, and divide a bond between the host's own atoms unreliably.", "kicked_mass_Da": 47.1, "depth_of_the_Si_under_the_highest_atom_Å": 1.51, "bonds_to_the_rest_Å": {"Si–Si": [2.35, 2.35, 2.42]}, "bonds_within_the_group_Å": {"Si–F": [1.61]}, "Bader_charges_e": {"the_kicked_Si": 0.82, "the_whole_group": -0.03, "mean_of_the_atoms_that_hold_it": {"Si": 0.26}}, "the_slab's_gap_on_these_k_points_eV": 1.44}, "frozen_removal_energy": {"about": "The energy to take the kicked atoms far away with every atom frozen, theirs and the slab's, as single points on the r²SCAN structure. The slab and the free atoms are each neutral, and each the lowest that a few starting spins led to. The other methods start from r²SCAN's electronic states, and only rVV10 has long-range dispersion. Nothing relaxes, so it's more than a desorption energy.", "eV": {"r²SCAN": 6.23, "r²SCAN+rVV10": 6.41, "PBEsol": 6.13, "RPBE": 5.46, "HSE06": 6.29}, "the_methods": "agree that it costs energy", "spread_eV": 0.94, "spread_%_of_r²SCAN's": 15.2, "moments_in_r²SCAN_μB": {"free SiF": 1, "the slab that is left": 1.0}}, "trials_in_r²SCAN": [{"kick_eV": 8.107, "outcome": "SiF comes clear, but would fall back", "after_fs": 178, "steps_calculated": 71, "highest_rise_of_the_group's_centre_Å": 4.32, "kinetic_energy_along_the_normal_eV": 0.26, "binding_that_remains_eV": 0.28, "spare_eV": -0.09, "gained_by_changes_of_spin_state_eV": 0.02, "drift_of_the_total_energy_%_of_the_kick": 1.3}, {"kick_eV": 8.553, "outcome": "SiF leaves", "after_fs": 138, "steps_calculated": 61, "highest_rise_of_the_group's_centre_Å": 4.29, "kinetic_energy_along_the_normal_eV": 0.88, "binding_that_remains_eV": 0.4, "spare_eV": 0.39, "gained_by_changes_of_spin_state_eV": 0.03, "drift_of_the_total_energy_%_of_the_kick": 1.3}, {"kick_eV": 9.023, "outcome": "SiF leaves", "after_fs": 127, "steps_calculated": 60, "highest_rise_of_the_group's_centre_Å": 4.32, "drift_of_the_total_energy_%_of_the_kick": 1.0}], "the_slowest_flight_that_left": {"about": "In r²SCAN, after the kick of 8.553 eV. The rise, the kinetic energy and the pull are along the normal, for the centre of mass of the kicked atoms with any ligands that hung on them, less any that have broken away. Their moment is that within the PAW spheres, which hold only part of it.", "columns": ["fs", "rise_Å", "kinetic_energy_eV", "the_cell's_potential_energy_eV", "pull_back_eV_per_Å", "moment_μB"], "rows": [[8.97, 0.52, 7.56, 0.99, 3.46, 0.0], [18.76, 1.03, 5.42, 2.93, 4.63, 0.0], [30.52, 1.52, 3.48, 4.58, 2.24, 0.17], [45.05, 2.03, 2.64, 5.27, 1.12, 0.13], [60.56, 2.51, 2.15, 5.59, 1.08, 0.0], [79.95, 3.05, 1.59, 6.03, 0.97, 0.0], [101.88, 3.56, 1.19, 6.49, 0.58, 0.16], [124.66, 4.04, 0.96, 6.69, 0.4, 0.2]], "hardest_pull_eV_per_Å": 4.66, "at_a_rise_of_Å": 1.11, "as_SiF_comes_clear": {"angle_from_the_normal_deg": 23, "kinetic_energy_of_its_sideways_motion_eV": 0.16, "kinetic_energy_of_its_rotation_and_vibration_eV": 0.16, "kinetic_energy_of_the_slab_eV": 0.79, "largest_move_of_an_atom_of_the_slab_Å": 1.26}}, "tests_of_the_method": {"The frozen removal energy in r²SCAN on a Γ-centred 3×3 mesh": {"eV": 6.23, "difference_eV": 0.0, "difference_%": 0.0}}, "structure": {"about": "In Å, with atoms counted from 0.", "cell": [[10.872, 0.0, 0.0], [0.0, 10.872, 0.0], [0.0, 0.0, 24.4]], "symbols": ["Si", "Si", "Si", "Si", "Si", "Si", "Si", "Si", "Si", "Si", "Si", "Si", "Si", "Si", "Si", "Si", "H", "H", "H", "H", "H", "H", "H", "H", "H", "H", "H", "H", "H", "H", "H", "H", "Si", "Si", "Si", "Si", "Si", "Si", "Si", "Si", "Si", "Si", "Si", "Si", "Si", "Si", "Si", "Si", "Si", "Si", "Si", "Si", "Si", "Si", "Si", "Si", "Si", "Si", "Si", "Si", "Si", "Si", "Si", "Si", "Si", "Si", "Si", "Si", "Si", "Si", "Si", "Si", "F", "F", "F", "F", "F", "F", "F", "F"], "positions": [[5.436, 5.436, 2.927], [8.154, 8.154, 2.927], [5.436, 0.0, 2.927], [8.154, 2.718, 2.927], [0.0, 5.436, 2.927], [2.718, 8.154, 2.927], [0.0, 0.0, 2.927], [2.718, 2.718, 2.927], [9.513, 6.795, 4.286], [1.359, 9.513, 4.286], [9.513, 1.359, 4.286], [1.359, 4.077, 4.286], [4.077, 6.795, 4.286], [6.795, 9.513, 4.286], [4.077, 1.359, 4.286], [6.795, 4.077, 4.286], [4.63, 4.63, 2.004], [6.241, 6.241, 2.004], [7.348, 7.348, 2.004], [8.959, 8.959, 2.004], [4.632, 10.068, 2.0], [6.24, 0.804, 2.0], [7.35, 1.914, 2.0], [8.958, 3.522, 2.0], [0.804, 6.24, 2.0], [10.068, 4.632, 2.0], [3.522, 8.958, 2.0], [1.914, 7.35, 2.0], [0.805, 0.805, 2.004], [10.066, 10.066, 2.004], [1.913, 1.913, 2.004], [3.523, 3.523, 2.004], [8.173, 5.416, 5.642], [0.019, 8.134, 5.642], [8.134, 0.02, 5.642], [10.852, 2.737, 5.642], [2.698, 5.455, 5.642], [5.416, 8.173, 5.642], [2.737, 10.852, 5.642], [5.455, 2.699, 5.642], [1.359, 6.795, 7.068], [4.077, 9.513, 7.068], [1.359, 1.36, 6.93], [4.077, 4.077, 6.93], [6.795, 6.795, 6.93], [9.513, 9.513, 6.93], [6.795, 1.359, 7.068], [9.513, 4.077, 7.068], [0.0, 5.436, 8.459], [2.718, 8.154, 8.459], [0.0, 0.001, 8.256], [2.718, 2.719, 8.256], [5.436, 5.437, 8.256], [8.154, 8.155, 8.256], [5.436, 0.001, 8.459], [8.154, 2.719, 8.459], [4.133, 6.74, 9.726], [6.851, 9.458, 9.726], [4.021, 1.416, 9.726], [6.739, 4.134, 9.726], [9.457, 6.852, 9.726], [1.303, 9.57, 9.726], [9.569, 1.304, 9.726], [1.415, 4.022, 9.726], [3.222, 4.933, 10.925], [5.94, 7.651, 10.925], [2.214, 0.504, 10.925], [4.932, 3.222, 10.924], [7.65, 5.94, 10.924], [10.368, 8.658, 10.925], [8.658, 10.369, 10.925], [0.504, 2.215, 10.925], [5.548, 8.043, 12.436], [8.265, 10.761, 12.436], [0.112, 2.607, 12.436], [10.76, 8.265, 12.436], [2.829, 5.325, 12.436], [8.043, 5.548, 12.436], [2.607, 0.112, 12.436], [5.324, 2.829, 12.436]], "held_atoms": [0, 1, 2, 3, 4, 5, 6, 7, 8, 9, 10, 11, 12, 13, 14, 15, 16, 17, 18, 19, 20, 21, 22, 23, 24, 25, 26, 27, 28, 29, 30, 31], "kicked_atoms": [64, 76], "direction_of_the_kick": [0, 0, 1], "moves_of_over_0.2_Å_by_the_end_of_the_trial_at_8.553_eV": {"Si 51": [0.09, 0.11, 0.18], "Si 52": [-0.1, -0.1, 0.18], "Si 56": [-0.41, -0.29, 0.1], "Si 58": [0.1, 0.17, 0.28], "Si 59": [-0.17, -0.11, 0.28], "Si 63": [0.29, 0.41, 0.1], "Si 64": [-0.11, 0.11, 4.45], "Si 65": [-0.23, -0.18, 0.07], "Si 67": [0.27, -0.28, 0.75], "Si 71": [0.17, 0.23, 0.07], "F 76": [1.06, -1.09, 4.06], "F 79": [0.89, -0.89, 0.03]}}, "run_times": ["r²SCAN relaxation in VASP (80 atoms): 298 s on 32 vCPUs (AMD EPYC).", "single point in VASP (r²SCAN), 7 runs (78 to 80 atoms): 77 to 656 s each on 32 vCPUs (AMD EPYC, Intel Xeon).", "single points of a free atom or molecule in VASP, in several spin states (r²SCAN), 4 runs (2 atoms): 34 to 53 s each on 16 vCPUs (AMD EPYC, Intel Xeon).", "a leg of a r²SCAN trajectory in VASP, 8 runs (80 atoms): 1,156 to 4,633 s each on 32 vCPUs (AMD EPYC, Intel Xeon).", "single points in VASP (r²SCAN, r²SCAN+rVV10, PBEsol, RPBE), 2 runs (78 to 80 atoms): 148 to 728 s each on 32 vCPUs (AMD EPYC).", "single points of a free atom or molecule in VASP, in several spin states (r²SCAN, r²SCAN+rVV10, PBEsol, RPBE) (2 atoms): 88 s on 16 vCPUs (AMD EPYC).", "r²SCAN single point in VASP, with Bader's charges by critic2 (80 atoms): 85 s on 32 vCPUs (Intel Xeon).", "single points in VASP (r²SCAN, HSE06), 2 runs (78 to 80 atoms): 705 to 2,405 s each on 32 vCPUs (AMD EPYC).", "single points of a free atom or molecule in VASP, in several spin states (r²SCAN, HSE06) (2 atoms): 63 s on 16 vCPUs (Intel Xeon)."]}